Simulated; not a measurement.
{"series": "Loss of an alkene from OtBu in Zr(OtBu)3Z, in the gas", "what_changes": "the ligand Z, which stays", "about": "These values are gathered from the members' own records, and the series may have further members that aren't given here. A pair of members is compared in the methods that have both. The methods disagree on it if two put it in opposite orders, each by more than any stated margin, and it's otherwise too close to tell if one is within that margin. Signs are counted likewise. A percentage is null where the mean size is within the margin. Agreement between methods doesn't show that they're right.", "quantities": [{"quantity": "the reaction's enthalpy at 298 K, in kJ/mol", "methods_and_checks": ["Single points, in Gaussian bases, on PBE0-D3(BJ) structures, with shared vibrational and spin–orbit terms. CCSD(T) is in a triple-zeta basis, with MP2's correction to quadruple zeta. A member may never have been made. The check that follows covers only the members that are marked as within it. On 16 measured enthalpies of reductive elimination (of H2, CH4, SiH4 or a halogen, mostly from groups 13 and 14), ωB97M-V is off by a mean of 11 kJ/mol (3.7%), and passes the marks that were set beforehand."], "members": [{"member": "ZrCp(OtBu)3 (Z = Cp)", "ωB97M-V": 75.9, "PBE0-D3(BJ)": 81.0, "r²SCAN-D4": 76.0, "ωB97M(2)": 80.2}, {"member": "Zr(MeCp)(OtBu)3 (Z = MeCp, methylcyclopentadienyl)", "ωB97M-V": 75.7, "PBE0-D3(BJ)": 80.0, "r²SCAN-D4": 74.3, "ωB97M(2)": 79.3}, {"member": "Zr(OtBu)4 (Z = OtBu, tert-butoxo)", "ωB97M-V": 73.6, "PBE0-D3(BJ)": 79.9, "r²SCAN-D4": 76.2, "ωB97M(2)": 78.4}], "agreement": {"margin": 4.0, "all methods": {"on_each_member's_sign": {"agree": 3, "disagree": 0}, "on_each_pair's_order": {"agree": 0, "disagree": 0, "too_close_to_tell": 3}}, "PBE0-D3(BJ) against ωB97M-V": {"on_each_member's_sign": {"agree": 3, "disagree": 0}, "on_each_pair's_order": {"agree": 0, "disagree": 0, "too_close_to_tell": 3}, "mean_difference": 5.23, "mean_absolute_difference_as_percent_of_the_mean_size": 7.0, "mean_absolute_difference_in_changes_between_members_as_percent_of_their_mean_size": null}, "r²SCAN-D4 against ωB97M-V": {"on_each_member's_sign": {"agree": 3, "disagree": 0}, "on_each_pair's_order": {"agree": 0, "disagree": 0, "too_close_to_tell": 3}, "mean_difference": 0.433, "mean_absolute_difference_as_percent_of_the_mean_size": 1.8, "mean_absolute_difference_in_changes_between_members_as_percent_of_their_mean_size": null}, "ωB97M(2) against ωB97M-V": {"on_each_member's_sign": {"agree": 3, "disagree": 0}, "on_each_pair's_order": {"agree": 0, "disagree": 0, "too_close_to_tell": 3}, "mean_difference": 4.23, "mean_absolute_difference_as_percent_of_the_mean_size": 5.6, "mean_absolute_difference_in_changes_between_members_as_percent_of_their_mean_size": null}}}, {"quantity": "the saddle point's enthalpy over the separate reactants at 298 K, in kJ/mol", "methods_and_checks": ["Single points, in Gaussian bases, on PBE0-D3(BJ) structures, with shared vibrational and spin–orbit terms. CCSD(T) is in a triple-zeta basis, with MP2's correction to quadruple zeta. A member may never have been made. The check that follows covers only the members that are marked as within it. A check on 9 measured activation energies (of β-hydride elimination from alkyls of B, Al and Ga, and of the decay of SiH4, Si2H6 and GeH4) missed its marks, as only 5 gave a saddle in PBE0. With ωB97M-V added for such saddles, 9 of the same cases give one, and ωB97M-V is off by a mean of 10 kJ/mol (6.3%), and most on Si2H6, whose saddle lies under its products. Its changes between like molecules are 83% off, and too few are clear for a verdict."], "members": [{"member": "ZrCp(OtBu)3 (Z = Cp)", "ωB97M-V": 249.6, "PBE0-D3(BJ)": 243.1, "r²SCAN-D4": 224.1, "ωB97M(2)": 249.2}, {"member": "Zr(MeCp)(OtBu)3 (Z = MeCp, methylcyclopentadienyl)", "ωB97M-V": 248.8, "PBE0-D3(BJ)": 241.8, "r²SCAN-D4": 222.6, "ωB97M(2)": 247.7}, {"member": "Zr(OtBu)4 (Z = OtBu, tert-butoxo)", "ωB97M-V": 251.7, "PBE0-D3(BJ)": 245.9, "r²SCAN-D4": 226.4, "ωB97M(2)": 252.7}], "agreement": {"margin": 4.0, "all methods": {"on_each_member's_sign": {"agree": 3, "disagree": 0}, "on_each_pair's_order": {"agree": 0, "disagree": 0, "too_close_to_tell": 3}}, "PBE0-D3(BJ) against ωB97M-V": {"on_each_member's_sign": {"agree": 3, "disagree": 0}, "on_each_pair's_order": {"agree": 0, "disagree": 0, "too_close_to_tell": 3}, "mean_difference": -6.43, "mean_absolute_difference_as_percent_of_the_mean_size": 2.6, "mean_absolute_difference_in_changes_between_members_as_percent_of_their_mean_size": null}, "r²SCAN-D4 against ωB97M-V": {"on_each_member's_sign": {"agree": 3, "disagree": 0}, "on_each_pair's_order": {"agree": 0, "disagree": 0, "too_close_to_tell": 3}, "mean_difference": -25.7, "mean_absolute_difference_as_percent_of_the_mean_size": 10.3, "mean_absolute_difference_in_changes_between_members_as_percent_of_their_mean_size": null}, "ωB97M(2) against ωB97M-V": {"on_each_member's_sign": {"agree": 3, "disagree": 0}, "on_each_pair's_order": {"agree": 0, "disagree": 0, "too_close_to_tell": 3}, "mean_difference": -0.167, "mean_absolute_difference_as_percent_of_the_mean_size": 0.3, "mean_absolute_difference_in_changes_between_members_as_percent_of_their_mean_size": null}}}]}